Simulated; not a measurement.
{"material": "amorphous SiO₂/largely crystalline HfO₂ with an oxide layer of 75% Dy and 25% Na", "family": "dipole layers between amorphous silica and largely crystalline hafnia", "design": {"dopant": "Na", "codopant": "Dy", "share": 75}, "added_cations_1e14_per_cm2": {"Dy": 5.44, "Na": 1.81}, "method": "Learned potentials made this structure. NEP89 quenched the two films, and PET-MAD relaxed them, and then, with every mass set to 25 u, melted the middle of the stack at 5000 K, held it at 3200 K for 4.5 ps, cooled it to 1400 K in 9 ps and then to 100 K, and relaxed it. r²SCAN in our DFT code at 500 eV (PAW, Γ point, dipole correction) then relaxed it for up to 12 steps, towards 0.12 eV/Å. Atoms tagged 0 stayed where the potentials put them, and those tagged 2 moved as one body. The undoped stacks' and crystalline oxides' values were calculated beforehand in our DFT code, with the same PAW files. A threshold shift is the vacuum step of a blank, which is the same stack with a layer of HfO₂, less this stack's. The learned potential is poor for open 4f shells, so it melted Y in place of Dy, and only the DFT relaxation tells the two apart. There Dy is trivalent, with its 4f electrons held in the core, so their levels are left out of the gap.", "check_against_measurements": "This method missed its check: for six elements, differences between mean shifts were 0.32 V off, where 0.25 was allowed and predicting no change gives 0.44. That supports a large change's direction, and not its size. The other quantities are unchecked. Measured with Dy alone, in other stacks: about −0.25 V from a 1 nm cap, of which an unknown share reached the interface (Van Elshocht et al., Journal of Vacuum Science and Technology B 27, 209, 2009). No measured shift was compared for Na.", "limits": "There is no silicon channel, gate metal or fixed charge, and the layer was put at the interface by hand. The potentials have no explicit long-range electrostatics. PET-MAD's energies favour large dipoles more than r²SCAN's do, so it probably exaggerates differences between layers. The slab's free faces can set its gap. The melt's height is fixed by an assumed volume for each oxide, which the added thickness mostly repeats.", "note": "This is one small glass. Its step scatters from glass to glass by 0.6 to 1.2 V, depending on the layer, so only the mean of many is a prediction. A state's shares are as our DFT code divides it among the atoms, and another division would give other shares.", "caution": "Some of these results are doubtful; see the notes after them.", "zero_of_the_shifts": "The blank only adds HfO₂ to HfO₂, which should shift nothing, yet its vacuum step lies 0.26 ± 0.05 V from that of the stack with no layer, for an unknown cause. So the zero of these shifts is unsure by about that much, and those from the blank were mostly more negative than the measured ones.", "threshold_shift_of_all_cells_V": {"mean": -0.84, "standard_error": 0.089, "cells": 127, "mean_from_the_stack_with_no_layer": -0.579}, "r2SCAN": {"vacuum_step_hafnia_less_silica_eV": -0.88, "slab_gap_eV": 4.343, "highest_filled_state_shares": {"O": 0.94, "Si": 0.0, "Hf": 0.06, "Dy": 0.0, "Na": 0.0}, "lowest_empty_state_shares": {"O": 0.49, "Si": 0.0, "Hf": 0.46, "Dy": 0.02, "Na": 0.01}, "threshold_shift_V": -0.211, "largest_force_left_eV_per_angstrom": 0.106, "dopants": {"Dy": {"effective_coordination_number": 4.77, "oxygen_bond_angstrom": 2.247, "share_of_its_oxygens_on_Si": 0.32, "share_of_its_oxygens_on_Hf": 0.73}, "Na": {"effective_coordination_number": 4.48, "oxygen_bond_angstrom": 2.505, "share_of_its_oxygens_on_Si": 0.0, "share_of_its_oxygens_on_Hf": 1.0}}, "Si_O_Si_bridges": 43, "oxygens_on_one_Si": 10, "O_O_bonds": 0}, "structure_from_the_learned_potentials": {"cell_angstrom": [10.5, 10.5, 29.0], "elements": "O O O Si O O Si Si O O O O O O Si O O Si Si O O O Si O O Si Si Si Si O O O Si Si O O O O O O O O O Si O Si O O O O O O Si Si Si O Si O Si O Si O O Si O Si Si O O O O O O O Hf Hf O O O Hf O O O Hf O Hf Hf O O O O Hf O Hf O O Hf O Hf O Hf O O Hf O Hf O O O O O O Hf O O O O Hf Hf Hf O O O O O Hf O Hf O O O Hf Hf Hf O O Hf O Hf O O O O O O O Dy O Na O O Dy Dy Na Dy O Dy O Dy O O O", "tags": "010101000100110001111001111100000010100001110011001100111000000011110011212111122111122221111111211112222122122221112211222111121211211221221121111111111111111111", "positions_angstrom": [[1.491, 1.993, 8.908], [4.924, 1.695, 12.639], [9.067, 2.102, 5.402], [6.259, 7.64, 11.503], [9.126, 8.83, 7.56], [3.152, 3.742, 12.632], [10.117, 4.784, 8.284], [3.852, 3.66, 6.571], [1.049, 8.034, 7.626], [5.145, 8.225, 10.413], [8.272, 7.332, 5.559], [5.706, 0.946, 8.129], [7.504, 2.352, 9.592], [0.246, 10.158, 9.078], [5.2, 6.271, 7.185], [8.322, 10.027, 5.364], [3.523, 3.583, 8.131], [0.616, 1.008, 9.854], [4.468, 2.981, 11.833], [3.884, 4.98, 17.797], [9.128, 9.132, 11.568], [2.605, 4.09, 5.658], [10.39, 8.672, 8.562], [1.443, 0.618, 11.184], [0.504, 3.973, 12.702], [8.771, 3.069, 10.341], [7.826, 10.068, 11.594], [1.826, 4.42, 11.921], [1.323, 4.971, 6.033], [8.034, 4.657, 5.756], [4.728, 7.453, 6.18], [4.507, 6.543, 8.633], [7.152, 0.854, 8.88], [3.943, 8.838, 6.475], [2.644, 7.763, 10.228], [4.949, 4.838, 6.481], [9.591, 4.415, 9.786], [9.481, 3.463, 7.58], [6.614, 1.457, 5.683], [8.233, 0.871, 7.661], [0.058, 4.29, 5.294], [7.306, 10.269, 10.037], [3.804, 2.436, 10.416], [3.971, 7.896, 9.312], [1.112, 4.947, 7.661], [1.286, 8.006, 6.014], [9.863, 1.835, 10.46], [5.602, 4.08, 11.797], [4.82, 10.1, 6.049], [6.773, 6.34, 7.446], [8.463, 3.463, 11.89], [10.109, 7.623, 9.765], [9.26, 3.594, 5.962], [5.319, 1.043, 6.538], [2.694, 3.039, 9.402], [1.932, 4.18, 10.314], [1.312, 10.325, 12.591], [9.29, 6.03, 7.644], [9.034, 8.709, 5.935], [0.013, 8.662, 5.286], [8.076, 6.075, 6.563], [2.578, 8.879, 5.625], [1.52, 6.485, 5.536], [8.101, 0.973, 6.038], [5.94, 6.602, 12.675], [2.384, 7.654, 11.824], [9.172, 7.565, 11.098], [1.94, 6.094, 12.172], [3.565, 8.89, 8.054], [4.25, 2.17, 6.142], [3.621, 7.994, 12.785], [8.044, 0.847, 12.468], [6.818, 5.481, 23.008], [8.071, 0.452, 18.103], [4.106, 5.718, 23.108], [4.482, 9.498, 19.354], [10.362, 9.509, 17.402], [0.435, 10.259, 19.749], [7.156, 2.71, 17.086], [4.222, 1.816, 23.147], [8.13, 0.367, 23.15], [1.53, 2.085, 17.422], [7.425, 3.925, 19.933], [9.102, 9.581, 19.137], [9.657, 4.94, 17.941], [6.887, 7.409, 22.322], [1.323, 3.674, 21.539], [5.184, 7.431, 23.541], [10.403, 3.599, 23.127], [5.375, 9.796, 17.397], [5.583, 4.792, 15.014], [1.517, 0.139, 18.065], [8.624, 7.708, 18.685], [0.161, 5.962, 13.933], [8.181, 1.408, 20.718], [4.816, 7.532, 19.169], [9.48, 9.189, 22.943], [2.009, 6.844, 19.919], [3.681, 5.945, 19.521], [1.893, 5.451, 14.782], [7.035, 1.988, 19.066], [7.946, 8.167, 23.714], [8.233, 6.292, 21.177], [9.096, 5.218, 22.702], [5.613, 2.065, 21.714], [10.297, 9.575, 15.354], [2.636, 2.225, 22.066], [4.816, 5.506, 21.293], [0.084, 7.712, 14.979], [2.251, 5.131, 22.545], [2.9, 0.108, 23.307], [8.405, 9.122, 21.233], [6.308, 3.987, 21.56], [9.669, 6.597, 12.252], [3.234, 9.542, 20.999], [2.545, 4.04, 19.877], [10.179, 6.878, 23.188], [4.095, 9.045, 22.777], [5.536, 4.128, 16.901], [3.851, 9.359, 16.164], [4.553, 3.766, 23.622], [5.414, 0.126, 23.268], [7.941, 3.406, 22.606], [1.909, 10.373, 15.937], [9.054, 5.116, 14.693], [8.301, 5.727, 19.06], [3.053, 0.953, 19.256], [9.307, 1.91, 22.484], [2.894, 9.157, 18.016], [0.128, 0.461, 23.095], [5.221, 2.908, 18.845], [3.219, 2.802, 18.428], [6.75, 0.226, 21.642], [9.377, 2.162, 13.281], [0.069, 2.441, 15.0], [2.799, 7.459, 23.003], [1.609, 0.329, 21.574], [8.418, 9.947, 15.317], [1.215, 6.936, 21.796], [5.72, 8.88, 21.374], [0.31, 1.983, 21.05], [10.494, 5.246, 21.132], [0.757, 8.905, 21.91], [5.969, 0.368, 19.734], [2.592, 0.297, 13.436], [4.234, 7.561, 15.688], [9.175, 3.62, 16.228], [0.029, 0.239, 13.504], [0.558, 6.898, 17.587], [5.039, 10.415, 14.911], [3.98, 2.679, 16.451], [4.627, 10.169, 12.865], [7.064, 4.651, 13.258], [6.206, 7.55, 17.228], [2.212, 2.018, 15.201], [1.239, 8.724, 12.245], [3.913, 6.094, 14.17], [6.602, 9.131, 12.228], [6.859, 0.626, 16.0], [7.933, 2.621, 14.505], [6.794, 5.478, 17.771], [7.612, 7.203, 10.709]]}, "structure_after_r2SCAN": {"cell_angstrom": [10.5, 10.5, 29.0], "elements": "O O O Si O O Si Si O O O O O O Si O O Si Si O O O Si O O Si Si Si Si O O O Si Si O O O O O O O O O Si O Si O O O O O O Si Si Si O Si O Si O Si O O Si O Si Si O O O O O O O Hf Hf O O O Hf O O O Hf O Hf Hf O O O O Hf O Hf O O Hf O Hf O Hf O O Hf O Hf O O O O O O Hf O O O O Hf Hf Hf O O O O O Hf O Hf O O O Hf Hf Hf O O Hf O Hf O O O O O O O Dy O Na O O Dy Dy Na Dy O Dy O Dy O O O", "tags": "010101000100110001111001111100000010100001110011001100111000000011110011212111122111122221111111211112222122122221112211222111121211211221221121111111111111111111", "positions_angstrom": [[1.491, 1.993, 8.908], [4.9, 1.722, 12.645], [9.067, 2.102, 5.402], [6.226, 7.638, 11.469], [9.126, 8.83, 7.56], [3.07, 3.7, 12.62], [10.117, 4.784, 8.284], [3.852, 3.66, 6.571], [1.049, 8.034, 7.626], [5.091, 8.253, 10.412], [8.272, 7.332, 5.559], [5.706, 0.946, 8.129], [7.489, 2.352, 9.574], [0.223, 10.167, 9.056], [5.2, 6.271, 7.185], [8.322, 10.027, 5.364], [3.523, 3.583, 8.131], [0.595, 1.015, 9.831], [4.406, 2.98, 11.82], [3.697, 5.011, 17.634], [9.095, 9.112, 11.55], [2.605, 4.09, 5.658], [10.39, 8.672, 8.562], [1.449, 0.599, 11.13], [0.437, 3.926, 12.642], [8.751, 3.078, 10.32], [7.792, 10.044, 11.563], [1.763, 4.399, 11.893], [1.323, 4.971, 6.033], [8.034, 4.657, 5.756], [4.728, 7.453, 6.18], [4.507, 6.543, 8.633], [7.152, 0.854, 8.88], [3.943, 8.838, 6.475], [2.6, 7.723, 10.188], [4.949, 4.838, 6.481], [9.583, 4.422, 9.78], [9.481, 3.463, 7.58], [6.614, 1.457, 5.683], [8.233, 0.871, 7.661], [0.058, 4.29, 5.294], [7.291, 10.239, 10.002], [3.764, 2.398, 10.41], [3.943, 7.887, 9.304], [1.112, 4.947, 7.661], [1.286, 8.006, 6.014], [9.85, 1.85, 10.445], [5.495, 4.116, 11.722], [4.82, 10.1, 6.049], [6.773, 6.34, 7.446], [8.392, 3.485, 11.846], [10.098, 7.617, 9.752], [9.26, 3.594, 5.962], [5.319, 1.043, 6.538], [2.684, 3.036, 9.393], [1.921, 4.185, 10.287], [1.271, 10.314, 12.529], [9.29, 6.03, 7.644], [9.034, 8.709, 5.935], [0.013, 8.662, 5.286], [8.076, 6.075, 6.563], [2.578, 8.879, 5.625], [1.52, 6.485, 5.536], [8.101, 0.973, 6.038], [5.905, 6.605, 12.634], [2.32, 7.628, 11.782], [9.124, 7.553, 11.055], [1.874, 6.072, 12.138], [3.565, 8.89, 8.054], [4.25, 2.17, 6.142], [3.554, 7.97, 12.74], [7.977, 0.853, 12.388], [6.585, 5.528, 22.83], [7.856, 0.465, 17.931], [3.873, 5.766, 22.929], [4.276, 9.518, 19.199], [10.169, 9.542, 17.252], [0.223, 10.316, 19.578], [6.963, 2.736, 16.947], [3.989, 1.863, 22.969], [7.897, 0.414, 22.971], [1.338, 2.124, 17.257], [7.209, 3.964, 19.765], [8.902, 9.611, 18.968], [9.503, 4.977, 17.817], [6.654, 7.456, 22.143], [1.091, 3.722, 21.36], [4.951, 7.478, 23.362], [10.171, 3.646, 22.949], [5.172, 9.825, 17.254], [5.442, 4.786, 14.895], [1.332, 0.175, 17.912], [8.434, 7.738, 18.529], [0.047, 5.939, 13.894], [7.957, 1.456, 20.546], [4.61, 7.55, 19.016], [9.247, 9.236, 22.764], [1.775, 6.893, 19.735], [3.443, 5.983, 19.35], [1.77, 5.41, 14.723], [6.816, 2.014, 18.907], [7.713, 8.214, 23.536], [8.0, 6.338, 20.998], [8.863, 5.265, 22.523], [5.38, 2.112, 21.536], [10.173, 9.582, 15.227], [2.403, 2.272, 21.887], [4.583, 5.553, 21.114], [-0.041, 7.703, 14.888], [2.019, 5.178, 22.366], [2.668, 0.155, 23.128], [8.172, 9.169, 21.054], [6.075, 4.034, 21.381], [9.608, 6.564, 12.189], [3.001, 9.582, 20.82], [2.325, 4.093, 19.703], [9.946, 6.925, 23.009], [3.862, 9.092, 22.599], [5.362, 4.152, 16.79], [3.681, 9.372, 16.009], [4.32, 3.813, 23.444], [5.181, 0.173, 23.089], [7.708, 3.453, 22.428], [1.727, 10.404, 15.793], [8.946, 5.075, 14.623], [8.13, 5.75, 18.92], [2.846, 1.002, 19.093], [9.074, 1.957, 22.306], [2.7, 9.188, 17.855], [-0.105, 0.508, 22.916], [5.014, 2.96, 18.699], [3.005, 2.848, 18.266], [6.517, 0.273, 21.463], [9.257, 2.172, 13.234], [-0.108, 2.437, 14.941], [2.566, 7.506, 22.825], [1.376, 0.376, 21.396], [8.316, 10.027, 15.137], [0.983, 6.983, 21.617], [5.488, 8.927, 21.196], [0.071, 2.04, 20.868], [10.249, 5.292, 20.941], [0.525, 8.952, 21.732], [5.74, 0.414, 19.565], [2.557, 0.264, 13.375], [4.044, 7.548, 15.628], [9.001, 3.593, 16.179], [-0.014, 0.269, 13.404], [0.399, 6.913, 17.492], [4.972, 10.31, 14.755], [3.799, 2.69, 16.299], [4.572, 10.17, 12.726], [6.948, 4.645, 13.217], [6.056, 7.595, 17.1], [2.049, 2.052, 15.061], [1.181, 8.711, 12.188], [3.785, 6.08, 14.119], [6.575, 9.116, 12.2], [6.714, 0.663, 15.837], [7.771, 2.624, 14.417], [6.638, 5.51, 17.605], [7.566, 7.218, 10.641]]}, "notes_on_the_results": {"known_limit": "Where our DFT code holds a lanthanide's 4f shell in the core, it uses pslibrary's PAW files with an added f projector. That projector was set by agreement with VASP, so a repeat in VASP isn't wholly independent. "}, "run_times": ["melt and quench of 2 cells with the learned potential PET-MAD, 64 runs (162 atoms): 2,286 to 7,151 s each on 4 vCPUs (AMD EPYC, Intel Xeon).", "r²SCAN relaxation in our DFT code, 127 runs (162 atoms): 120 to 1,140 s each on 16 vCPUs (AMD EPYC, Intel Xeon).", "HSE06 single point in our DFT code, 4 runs (162 atoms): 818 to 1,476 s each on 16 vCPUs (Intel Xeon)."]}